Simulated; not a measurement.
{"formula": "LaIr2Ge4", "space_group": "Pnma", "property": "orbital make-up of the electronic states", "method": {"name": "r²SCAN, with Löwdin's projections of the states", "program": "our DFT code", "known_error": "In our tests on 61 crystals, our DFT code and VASP agreed within 0.05 eV on a centre and 1 point on a share nine times in ten, but another choice of orbitals often changes a share by 10 to 60% of itself, and typically moves a centre by 0.1 eV, or by 0.3 for an early metal's d and 0.7 for a metal's p."}, "notes": ["Our DFT code projects the states on free atoms' orbitals, made orthogonal by Löwdin's method, and our own script averages over energy, so counts and shares are approximate.", "A shell's centre is the mean energy of the middle 80% of its filled states, over all its element's atoms, and its marks are the means around their 10% and 90% points. Its count includes its share of the bonds, so a formally empty shell has one too.", "Energies are from the Fermi level, and states are counted down to −12 eV, or −17 for La 5d, Ge 4s and Ge 4p. A shell may have gaps between its marks, so its centre is a mean and needn't be a level. Weight in a distant band can pull a mark far out, and the centre too.", "Densities of states are of both spins, and are converged to about 5%, except beside narrow peaks and in dips. Those at the Fermi level are averaged over about 0.1 eV, so beside a steep edge they take in its tail.", "The rest of the states lies in shells that aren't named, such as most elements' outer s, or in no orbital, as between the atoms. Most metals' empty p shells aren't projected on, so their neighbours' counts and shares take in part of that weight.", "The d shell of La is wide enough to take in part of the neighbours' states, so its weight in the filled states and at the Fermi level can be too high.", "The f shell of La is empty in the free atom, so its count is mixed in from other states, and its weight in the filled states and at the Fermi level depends much on the projection.", "These states are calculated without spin–orbit coupling, which would split Ir 5d."], "structure": {"cell": {"a": 17.536, "b": 4.286, "c": 6.719}, "sites": [["La", "4c", 0.1416, 0.25, 0.0066], ["Ir", "4c", 0.2095, 0.25, 0.4927], ["Ir", "4c", 0.4682, 0.25, 0.2453], ["Ge", "4c", 0.0658, 0.25, 0.5315], ["Ge", "4c", 0.3048, 0.25, 0.7882], ["Ge", "4c", 0.3189, 0.25, 0.1971], ["Ge", "4c", 0.4689, 0.25, 0.6372]], "relaxed_in": "r²SCAN", "starting_structure": "a calculated one from the Alexandria database"}, "values": {"filled_shells": {"La 5d": {"electrons_per_atom": 2.4, "centre_eV": -3.63, "lower_mark_eV": -9.4, "upper_mark_eV": -0.8}, "La 4f": {"electrons_per_atom": 0.2, "centre_eV": -2.16, "lower_mark_eV": -6.0, "upper_mark_eV": -0.3}, "Ir 5d": {"electrons_per_atom": 8.0, "centre_eV": -3.19, "lower_mark_eV": -5.7, "upper_mark_eV": -1.4}, "Ge 4s": {"electrons_per_atom": 1.4, "centre_eV": -8.83, "lower_mark_eV": -11.1, "upper_mark_eV": -3.3}, "Ge 4p": {"electrons_per_atom": 2.5, "centre_eV": -3.74, "lower_mark_eV": -7.9, "upper_mark_eV": -0.9}}, "states_at_the_fermi_level_per_eV_per_atom": 0.27, "mean_states_per_eV_per_atom_in_ranges_from_the_fermi_level": {"−1.5 to 0 eV": 0.45, "−0.3 to 0 eV": 0.29, "0 to 0.3 eV": 0.26, "0 to 1.5 eV": 0.34}, "shares_at_the_fermi_level_percent": {"Ge 4p": 42, "Ir 5d": 27, "La 5d": 13, "Ge 4s": 8, "La 4f": 4, "the rest": 6}, "states_at_the_fermi_level_per_eV_per_atom_of_its_element": {"La 5d": 0.25, "La 4f": 0.072, "Ir 5d": 0.25, "Ge 4s": 0.039, "Ge 4p": 0.2}}, "ground_state": {"method": "r²SCAN", "program": "our DFT code", "energy_above_hull_meV_per_atom": 41, "magnetic_order": "none"}, "notes_on_the_results": {"notes": ["Within 1.5 eV of the Fermi level the density of states, per eV and atom and averaged over about 0.1 eV, is highest (0.72) at the lower end of that range. Within 1.5 eV of the Fermi level it is lowest (0.21) at +0.50 eV."]}, "run_times": {"this_property": ["Our DFT code, r²SCAN single point with density of states (28 atoms, 144 k-points, 600-point k-mesh for the density of states): 4.0 min on 16 vCPUs (AMD EPYC)."]}}